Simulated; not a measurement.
{"formula": "AgMnTe2", "space_group": "P1", "property": "relaxed structure and formation energy", "method": {"name": "r²SCAN+rVV10", "program": "dft"}, "notes": ["DFT took every step of the relaxation. No distortion of lower symmetry was looked for, except any that an order of spins or orbitals brings, so the crystal may be unstable against one.", "The values with spin–orbit coupling rest on a further run, with no atom moved and the spins started along c. All the others leave it out.", "The hull is built from a list of measured and predicted phases of these elements, in the same method. Most of those were relaxed by a learned potential and then loosely by DFT, which in a few left the potential's cell as it was.", "In our tests the cohesive energies of 22 transition metals missed by 0.4 eV per atom on average, and a compound carries its elements' errors in proportion.", "The states at the Fermi level are averaged over about 0.1 eV.", "A label such as Ag1 counts that element's sites, in the structure's order.", "The formation energy is relative to fcc Ag, antiferromagnetic δ-Mn (lower in r²SCAN+rVV10 than its usual form) and trigonal Te.", "Our list of phases has no other structure of this formula, so none was compared.", "r²SCAN+rVV10 can give a metal moments that are too large, or that the real one lacks, and can choose the wrong order."], "caution": "Some of these results are doubtful; see the notes after them.", "structure": {"cell": {"a": 3.891, "b": 8.009, "c": 7.335, "alpha": 104.88, "beta": 104.61, "gamma": 87.31}, "sites": [["Ag", "1a", 0, 0, 0], ["Ag", "1a", 0.1398, 0.5052, 0.4261], ["Mn", "1a", -0.2055, 0.8519, 0.5703], ["Mn", "1a", 0.2122, 1.1573, 0.4628], ["Te", "1a", -0.1629, 0.2117, 0.7328], ["Te", "1a", 0.1666, 0.8071, 0.2893], ["Te", "1a", 0.4069, 0.7321, 0.7816], ["Te", "1a", 0.5937, 0.2621, 0.2368]], "relaxed_in": "r²SCAN+rVV10", "before_relaxation": {"source": "a calculated one from the Alexandria database", "space_group": "P1", "cell": {"a": 4.42, "b": 7.223, "c": 7.246, "alpha": 103.24, "beta": 97.24, "gamma": 94.26}, "sites": [["Ag", "1a", 0, 0, 0], ["Ag", "1a", 0.1451, 0.4231, 0.4121], ["Mn", "1a", 0.0105, 0.8089, 0.5548], ["Mn", "1a", 0.5277, 0.9917, 0.5066], ["Te", "1a", 0.0699, 0.1866, 0.6954], ["Te", "1a", 0.1972, 0.7317, 0.218], ["Te", "1a", 0.5415, 0.7162, 0.7227], ["Te", "1a", 0.5766, 0.1871, 0.2394]]}}, "values": {"formation_energy_eV_per_atom": -0.257, "energy_above_hull_meV_per_atom": 70, "cohesive_energy_eV_per_atom": 3.17, "band_gap_eV": 0.0, "states_at_fermi_level_per_eV_per_atom": 0.27, "unenhanced_sommerfeld_coefficient_mJ_per_K2_per_mol_of_atoms": 0.64, "density_g_per_cm3": 6.49, "volume_Å3_per_atom": 26.72, "magnetic_order": "ferrimagnetic", "kind_of_order_is_decided_in_this_method": true, "net_moment_μB_per_formula_unit": 0.0, "formation_energy_with_spin_orbit_eV_per_atom": -0.252, "band_gap_with_spin_orbit_eV": 0.0, "states_at_fermi_level_with_spin_orbit_per_eV_per_atom": 0.29, "dimensions_of_bonding": 3, "is_polar": true, "nearest_neighbours_Å": {"Mn–Te": 2.68, "Ag–Te": 2.75}, "neighbours": {"Ag1": "6 Te at 2.85 to 3.05 Å and 2 Mn at 2.98 and 3.21 Å [AgTe₆ octahedron, angles 80 to 100°]", "Ag2": "4 Te at 2.75 to 2.89 Å and 2 Mn at 2.86 and 3.08 Å [AgTe₄, with angles of 82 to 141°]", "Mn1": "5 Te at 2.74 to 2.82 Å, 2 Ag at 2.98 and 3.08 Å and 2 Mn at 3.36 Å", "Mn2": "5 Te at 2.68 to 2.79 Å, 2 Ag at 2.86 and 3.21 Å and 2 Mn at 3.36 Å", "Te1": "3 Mn (1 at 2.68, 1 at 2.69 and 1 at 2.82 Å) and 1 Ag at 2.85 Å", "Te2": "3 Mn (1 at 2.74, 1 at 2.75 and 1 at 2.76 Å) and 2 Ag at 2.86 Å", "Te3": "3 Ag (1 at 2.75, 1 at 2.98 and 1 at 3.05 Å) and 2 Mn at 2.77 Å", "Te4": "2 Mn at 2.78 and 2.79 Å and 4 Ag at 2.78 to 3.05 Å"}, "shortest_distances_of_other_pairs_Å": {"Ag–Ag": 3.89}, "lowest_mixture_of_other_formulas": [{"formula": "Ag2Te", "space_group": "P2_1/c", "share_of_atoms": 0.375, "formation_energy_eV_per_atom": -0.081, "structure_is_from": "the Materials Project"}, {"formula": "MnTe2", "space_group": "P-3m1", "share_of_atoms": 0.375, "formation_energy_eV_per_atom": -0.41, "structure_is_by_analogy": true}, {"formula": "MnTe", "space_group": "P4/nmm", "share_of_atoms": 0.25, "formation_energy_eV_per_atom": -0.568, "structure_is_from": "our own calculations"}], "energy_above_that_mixture_meV_per_atom": 70}, "notes_on_the_results": {"notes": ["The crystal's relaxation moved far from the starting structure.", "Through its 6 Te, Ag1 shares faces with 2 Mn, edges with 3 Ag, and corners with 5 Ag (Ag–Te–Ag 126 to 176°) and 8 Mn. Through its 4 Te, Ag2 shares edges with 1 Ag and 3 Mn, and corners with 7 Ag (Ag–Te–Ag 87 to 176°) and 3 Mn. Through its 5 Te, Mn1 shares a face with 1 Ag, edges with 2 Ag and 4 Mn, and corners with 4 Ag. Through its 5 Te, Mn2 shares a face with 1 Ag, edges with 1 Ag and 4 Mn, and corners with 7 Ag.", "Started from a learned potential's guess instead, DFT relaxes the crystal into another form, which isn't clearly lower.", "The MnTe₂ in the mixture lies 5 meV per atom below a measured form, which is in space group Pa-3 (COD 1011352).", "The MnTe in the mixture lies 12 meV per atom below its usual form, which is in space group P6_3/mmc (COD 1537607).", "Its electrons could fill whole bands, but these overlap the next by at least 0.77 eV."], "on_the_method": {"known_error": "On compounds with a large volume per atom in our tests, it missed measured formation enthalpies by 0.06 eV per atom and volumes by 1.7% on average. Its competing phases and elements may have used any of our builds. Put on one zero, their energies agreed within 0.13 meV per atom in nine of ten, but about one magnetic run in fifty ended in another state."}}, "run_times": {"relaxation_and_ground_state": ["The learned potential PET-OMat, first guess at the structure, which DFT may not use (8 atoms): 9 s on 4 vCPUs (Intel Xeon).", "r²SCAN+rVV10 single point, 2 runs (8 atoms, spin-polarised): 39 s (45 k-points) and 59 s (48 k-points) on 4 vCPUs (Intel Xeon).", "r²SCAN+rVV10 single point, 68 runs (spin-polarised): from 17 s (8 atoms, 160 k-points, light settings) to 96 s (16 atoms, 216 k-points) on 16 vCPUs, summing to 46 min.", "r²SCAN+rVV10 relaxation, 21 runs (spin-polarised): from 47 s (8 atoms, 200 k-points, 7 steps) to 5.6 min (8 atoms, 462 k-points, 7 steps) on 16 vCPUs, summing to 54 min.", "r²SCAN+rVV10 single point with band energies (8 atoms, 462 k-points, bands at 592 k-points, spin-polarised): 40 s on 16 vCPUs (AMD EPYC).", "r²SCAN+rVV10 single point with density of states (8 atoms, 96 k-points, 768-point k-mesh for the density of states, spin-polarised): 34 s on 16 vCPUs (Intel Xeon).", "r²SCAN+rVV10+SOC single point with density of states (8 atoms, 96 k-points, 768-point k-mesh for the density of states): 4.6 min on 16 vCPUs (Intel Xeon).", "Together these used 28 vCPU-hours."]}}